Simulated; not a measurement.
{"material": "WSi₂N₄ on ZrNCl", "family": "stacked monolayers of unlike semiconductors", "design": {"first": "ZrNCl", "second": "WSi2N4"}, "what": "The band offsets of one monolayer on another. The barrier for an electron is the second sheet's conduction edge less the first's, and for a hole the first's valence edge less the second's. Where a sheet's two faces are of different elements, the one named last faces the other sheet. A polar sheet's free structure may be given either way up. No sheet's stability was tested. Structures are Cartesian, in Å.", "method": "Each free sheet is relaxed in r²SCAN+rVV10 within its structure type, after a rough relaxation in PBEsol. Its band edges against the vacuum are HSE06's, with r²SCAN's shift by spin–orbit coupling. A slightly strained common cell, relaxed in r²SCAN+rVV10, adds the dipole that joining makes. It stands for a twisted or incommensurate stack, on which the spacing and binding depend. The sheets' mixing of states and screening of each other are left out, as are excitons, and an alloy is one ordered cell. All is in VASP, without spin polarisation.", "check_against_measurements": {"summary": "No barrier for electrons was scored against a measurement in this family. Five between dichalcogenides of Mo, W or Pt were missed by 0.07 eV on average (Baranowski 2017, Li 2021, Catanzaro 2023, Zhao 2024, Zhang 2025). The one that was found for another sheet, from MoS₂ into BN, is converted from two measurements for holes that disagree (Xing 2020, Huberich 2026), and the calculation is 1.3 eV under their mean. The barrier for holes failed its check, mostly through doubtful measurements that it missed by up to 2.8 eV, as from WSe₂ into SnS₂ (Zribi 2019). It was 0.4 to 0.5 eV too small into BN from three dichalcogenides (Ulstrup 2019, Sushko 2020, Magorrian 2022), and 0.4 too large from MoSe₂ into PbI₂ (Xiao 2020). From WS₂ into GaS it is 0.97 eV, against 0.58 for stoichiometric GaS and 0.92 for a sulphur-poor film (Lu 2021). The least change below is a guess from those misses. No binding energy was checked.", "properties": {"barrier for electrons": {"bar": "unchecked", "least_change_taken_as_resolved": "0.6 eV"}}, "failed": {"barrier for holes": "an error in a change of 1.12 eV, against a bar of 0.35 and 1.07 for predicting no change, mostly through three doubtful measurements among nine"}}, "first": {"name": "ZrNCl", "formula": "ZrNCl", "structure_type": "like β-ZrNCl", "edges_against_the_facing_vacuum_eV": {"r2SCAN": {"valence": -6.923, "conduction": -4.716}, "HSE06": {"valence": -7.365, "conduction": -4.481}, "HSE06_with_spin_orbit_shift": {"valence": -7.365, "conduction": -4.483}}, "edges_in_this_cell's_zone": ["Γ", "K"], "gap_eV": 2.881, "least_direct_gap_eV": 3.187, "vacuum_rise_from_far_to_facing_side_eV": -0.0, "before_relaxing": {"symbols": ["Cl", "Zr", "N", "N", "Zr", "Cl"], "cell": [[3.62, 0.0, 0.0], [-1.81, 3.135012, 0.0], [0.0, 0.0, 20.143708]], "positions": [[1.81, 1.045004, 7.0], [0.0, 0.0, 8.771854], [-0.0, 2.090008, 9.221854], [0.0, 0.0, 10.921854], [-0.0, 2.090008, 11.371854], [1.81, 1.045004, 13.143708]]}, "relaxed": {"symbols": ["Cl", "Zr", "N", "N", "Zr", "Cl"], "cell": [[3.605669, 0.0, 0.0], [-1.802835, 3.122601, 0.0], [0.0, 0.0, 20.232315]], "positions": [[1.802835, 1.040867, 7.0], [0.0, -0.0, 8.803427], [0.0, 2.081734, 9.259078], [0.0, -0.0, 10.973237], [0.0, 2.081734, 11.428889], [1.802835, 1.040867, 13.232315]]}}, "second": {"name": "WSi2N4", "formula": "WSi2N4", "structure_type": "seven planes, like MoSi₂N₄", "edges_against_the_facing_vacuum_eV": {"r2SCAN": {"valence": -5.199, "conduction": -2.913}, "HSE06": {"valence": -5.583, "conduction": -2.824}, "HSE06_with_spin_orbit_shift": {"valence": -5.598, "conduction": -2.868}}, "edges_in_this_cell's_zone": ["Γ", "K"], "gap_eV": 2.73, "least_direct_gap_eV": 2.76, "vacuum_rise_from_far_to_facing_side_eV": 0.0, "before_relaxing": {"symbols": ["N", "Si", "N", "W", "N", "Si", "N"], "cell": [[2.9484, 0.0, 0.0], [-1.4742, 2.553389, 0.0], [0.0, 0.0, 21.318539]], "positions": [[1.4742, 0.85113, 7.0], [0.0, 1.70226, 7.643982], [0.0, 1.70226, 9.463982], [0.0, 0.0, 10.659269], [0.0, 1.70226, 11.854557], [0.0, 1.70226, 13.674557], [1.4742, 0.85113, 14.318539]]}, "relaxed": {"symbols": ["N", "Si", "N", "W", "N", "Si", "N"], "cell": [[2.895136, 0.0, 0.0], [-1.447568, 2.507261, 0.0], [0.0, 0.0, 20.969224]], "positions": [[1.447568, 0.835754, 7.0], [0.0, 1.671507, 7.492922], [0.0, 1.671507, 9.227917], [0.0, -0.0, 10.484612], [0.0, 1.671507, 11.741307], [0.0, 1.671507, 13.476302], [1.447568, 0.835754, 13.969224]]}}, "alignment": "type II, with electrons in ZrNCl and holes in WSi₂N₄, 1.11 eV apart", "barriers_from_first_into_second_eV": {"electron": 1.623, "hole": -1.774}, "stack": {"principal_strains": [[-0.0173, -0.0173], [0.0183, 0.0183]], "spacing_A": 3.248, "rigid_binding_meV_per_A2": 17.33, "rise_of_second_sheet_by_the_dipole_eV": 0.007, "before_relaxing": {"symbols": ["Cl", "Zr", "N", "N", "Zr", "Cl", "Cl", "Zr", "N", "N", "Zr", "Cl", "Cl", "Zr", "N", "N", "Zr", "Cl", "Cl", "Zr", "N", "N", "Zr", "Cl", "Cl", "Zr", "N", "N", "Zr", "Cl", "Cl", "Zr", "N", "N", "Zr", "Cl", "Cl", "Zr", "N", "N", "Zr", "Cl", "Cl", "Zr", "N", "N", "Zr", "Cl", "Cl", "Zr", "N", "N", "Zr", "Cl", "N", "Si", "N", "W", "N", "Si", "N", "N", "Si", "N", "W", "N", "Si", "N", "N", "Si", "N", "W", "N", "Si", "N", "N", "Si", "N", "W", "N", "Si", "N", "N", "Si", "N", "W", "N", "Si", "N", "N", "Si", "N", "W", "N", "Si", "N", "N", "Si", "N", "W", "N", "Si", "N", "N", "Si", "N", "W", "N", "Si", "N", "N", "Si", "N", "W", "N", "Si", "N", "N", "Si", "N", "W", "N", "Si", "N", "N", "Si", "N", "W", "N", "Si", "N", "N", "Si", "N", "W", "N", "Si", "N", "N", "Si", "N", "W", "N", "Si", "N"], "cell": [[10.629468, 0.0, 0.0], [-5.314735, 9.20539, 0.0], [0.0, 0.0, 30.333539]], "positions": [[1.771579, 1.022821, 7.0], [0.0, 0.0, 8.803427], [0.0, 2.045642, 9.259078], [0.0, 0.0, 10.973237], [0.0, 2.045642, 11.428889], [1.771579, 1.022821, 13.232315], [0.0, 4.091284, 7.0], [-1.771578, 3.068463, 8.803427], [-1.771578, 5.114105, 9.259078], [-1.771578, 3.068463, 10.973237], [-1.771578, 5.114105, 11.428889], [0.0, 4.091284, 13.232315], [-1.771578, 7.159747, 7.0], [-3.543157, 6.136926, 8.803427], [-3.543157, 8.182569, 9.259078], [-3.543157, 6.136926, 10.973237], [-3.543157, 8.182569, 11.428889], [-1.771578, 7.159747, 13.232315], [5.314735, 1.022821, 7.0], [3.543156, 0.0, 8.803427], [3.543156, 2.045642, 9.259078], [3.543156, 0.0, 10.973237], [3.543156, 2.045642, 11.428889], [5.314735, 1.022821, 13.232315], [3.543156, 4.091284, 7.0], [1.771578, 3.068463, 8.803427], [1.771578, 5.114105, 9.259078], [1.771578, 3.068463, 10.973237], [1.771578, 5.114105, 11.428889], [3.543156, 4.091284, 13.232315], [1.771578, 7.159747, 7.0], [-1e-06, 6.136926, 8.803427], [-1e-06, 8.182569, 9.259078], [-1e-06, 6.136926, 10.973237], [-1e-06, 8.182569, 11.428889], [1.771578, 7.159747, 13.232315], [8.857891, 1.022821, 7.0], [7.086312, 0.0, 8.803427], [7.086312, 2.045642, 9.259078], [7.086312, 0.0, 10.973237], [7.086312, 2.045642, 11.428889], [8.857891, 1.022821, 13.232315], [7.086312, 4.091284, 7.0], [5.314734, 3.068463, 8.803427], [5.314734, 5.114105, 9.259078], [5.314734, 3.068463, 10.973237], [5.314734, 5.114105, 11.428889], [7.086312, 4.091284, 13.232315], [5.314734, 7.159747, 7.0], [3.543155, 6.136926, 8.803427], [3.543155, 8.182569, 9.259078], [3.543155, 6.136926, 10.973237], [3.543155, 8.182569, 11.428889], [5.314734, 7.159747, 13.232315], [7.260036, 2.766392, 23.333539], [7.668863, 1.114143, 22.840617], [7.668863, 1.114143, 21.105622], [8.895339, 2.294321, 19.848927], [7.668863, 1.114143, 18.592232], [7.668863, 1.114143, 16.857237], [7.260036, 2.766392, 16.364315], [5.215907, 4.890712, 23.333539], [5.624734, 3.238463, 22.840617], [5.624734, 3.238463, 21.105622], [6.851211, 4.418641, 19.848927], [5.624734, 3.238463, 18.592232], [5.624734, 3.238463, 16.857237], [5.215907, 4.890712, 16.364315], [4.398256, 2.058285, 23.333539], [4.807083, 0.406036, 22.840617], [4.807083, 0.406036, 21.105622], [6.03356, 1.586214, 19.848927], [4.807083, 0.406036, 18.592232], [4.807083, 0.406036, 16.857237], [4.398256, 2.058285, 16.364315], [3.171779, 7.015033, 23.333539], [3.580605, 5.362784, 22.840617], [3.580605, 5.362784, 21.105622], [4.807082, 6.542962, 19.848927], [3.580605, 5.362784, 18.592232], [3.580605, 5.362784, 16.857237], [3.171779, 7.015033, 16.364315], [2.354128, 4.182605, 23.333539], [2.762954, 2.530357, 22.840617], [2.762954, 2.530357, 21.105622], [3.989431, 3.710534, 19.848927], [2.762954, 2.530357, 18.592232], [2.762954, 2.530357, 16.857237], [2.354128, 4.182605, 16.364315], [1.536477, 1.350178, 23.333539], [-3.369432, 8.903319, 22.840617], [-3.369432, 8.903319, 21.105622], [3.17178, 0.878107, 19.848927], [-3.369432, 8.903319, 18.592232], [-3.369432, 8.903319, 16.857237], [1.536477, 1.350178, 16.364315], [1.12765, 9.139354, 23.333539], [1.536476, 7.487105, 22.840617], [1.536476, 7.487105, 21.105622], [2.762953, 8.667283, 19.848927], [1.536476, 7.487105, 18.592232], [1.536476, 7.487105, 16.857237], [1.12765, 9.139354, 16.364315], [0.309999, 6.306926, 23.333539], [0.718825, 4.654677, 22.840617], [0.718825, 4.654677, 21.105622], [1.945302, 5.834855, 19.848927], [0.718825, 4.654677, 18.592232], [0.718825, 4.654677, 16.857237], [0.309999, 6.306926, 16.364315], [-0.507652, 3.474499, 23.333539], [-0.098826, 1.82225, 22.840617], [-0.098826, 1.82225, 21.105622], [1.127651, 3.002428, 19.848927], [-0.098826, 1.82225, 18.592232], [-0.098826, 1.82225, 16.857237], [-0.507652, 3.474499, 16.364315], [9.304165, 0.642071, 23.333539], [4.398256, 8.195212, 22.840617], [4.398256, 8.195212, 21.105622], [0.31, 0.17, 19.848927], [4.398256, 8.195212, 18.592232], [4.398256, 8.195212, 16.857237], [9.304165, 0.642071, 16.364315], [-1.73413, 8.431247, 23.333539], [-1.325304, 6.778998, 22.840617], [-1.325304, 6.778998, 21.105622], [-0.098827, 7.959176, 19.848927], [-1.325304, 6.778998, 18.592232], [-1.325304, 6.778998, 16.857237], [-1.73413, 8.431247, 16.364315], [-2.551781, 5.598819, 23.333539], [8.486514, 3.94657, 22.840617], [8.486514, 3.94657, 21.105622], [-0.916478, 5.126748, 19.848927], [8.486514, 3.94657, 18.592232], [8.486514, 3.94657, 16.857237], [-2.551781, 5.598819, 16.364315], [6.033558, 7.72314, 23.333539], [6.442385, 6.070891, 22.840617], [6.442385, 6.070891, 21.105622], [-2.960607, 7.251069, 19.848927], [6.442385, 6.070891, 18.592232], [6.442385, 6.070891, 16.857237], [6.033558, 7.72314, 16.364315]]}, "relaxed": {"symbols": ["Cl", "Zr", "N", "N", "Zr", "Cl", "Cl", "Zr", "N", "N", "Zr", "Cl", "Cl", "Zr", "N", "N", "Zr", "Cl", "Cl", "Zr", "N", "N", "Zr", "Cl", "Cl", "Zr", "N", "N", "Zr", "Cl", "Cl", "Zr", "N", "N", "Zr", "Cl", "Cl", "Zr", "N", "N", "Zr", "Cl", "Cl", "Zr", "N", "N", "Zr", "Cl", "Cl", "Zr", "N", "N", "Zr", "Cl", "N", "Si", "N", "W", "N", "Si", "N", "N", "Si", "N", "W", "N", "Si", "N", "N", "Si", "N", "W", "N", "Si", "N", "N", "Si", "N", "W", "N", "Si", "N", "N", "Si", "N", "W", "N", "Si", "N", "N", "Si", "N", "W", "N", "Si", "N", "N", "Si", "N", "W", "N", "Si", "N", "N", "Si", "N", "W", "N", "Si", "N", "N", "Si", "N", "W", "N", "Si", "N", "N", "Si", "N", "W", "N", "Si", "N", "N", "Si", "N", "W", "N", "Si", "N", "N", "Si", "N", "W", "N", "Si", "N", "N", "Si", "N", "W", "N", "Si", "N"], "cell": [[10.629468, 0.0, 0.0], [-5.314735, 9.20539, 0.0], [0.0, 0.0, 30.472954]], "positions": [[1.770969, 1.022584, 7.000053], [5.314597, 9.205253, 8.821544], [-2.2e-05, 2.045427, 9.299054], [5.314203, 9.205121, 11.022824], [3e-06, 2.045558, 11.498017], [1.77293, 1.018597, 13.31435], [-6.5e-05, 4.091317, 7.00079], [8.857841, 3.068688, 8.822033], [-1.771667, 5.11437, 9.299453], [-1.77124, 3.069495, 11.023033], [-1.771466, 5.115159, 11.501776], [0.004627, 4.094985, 13.318637], [-1.771544, 7.159711, 7.00068], [7.086174, 6.137066, 8.822114], [-3.543455, 8.182916, 9.298833], [7.086161, 6.137379, 11.022805], [-3.543337, 8.182868, 11.498871], [-1.771327, 7.156247, 13.322722], [5.314727, 1.023529, 7.000801], [-1.771434, 9.205187, 8.821981], [3.543024, 2.045386, 9.298097], [-1.770954, 9.204436, 11.022738], [3.543482, 2.044995, 11.498452], [5.314264, 1.022124, 13.323107], [3.543593, 4.090952, 7.000859], [1.771621, 3.068437, 8.821968], [1.771346, 5.11387, 9.299507], [1.771969, 3.06835, 11.023025], [1.770864, 5.114062, 11.501715], [3.547139, 4.091059, 13.322518], [1.771487, 7.159539, 7.000656], [-1.2e-05, 6.137064, 8.822611], [0.000118, 8.182561, 9.299285], [0.000129, 6.137457, 11.023], [0.000367, 8.182118, 11.502254], [1.770255, 7.161201, 13.323377], [8.858519, 1.022539, 7.000051], [1.771596, 9.205293, 8.821974], [7.086828, 2.045516, 9.298142], [1.771398, 9.20501, 11.02261], [7.087384, 2.045276, 11.498987], [8.854577, 1.026344, 13.315892], [7.085831, 4.090877, 7.000829], [5.314875, 3.068483, 8.820848], [5.314627, 5.11433, 9.298005], [5.315171, 3.068227, 11.021789], [5.314382, 5.114446, 11.499435], [7.085462, 4.093008, 13.323405], [5.314799, 7.160414, 7.0], [3.543022, 6.136946, 8.822131], [3.543291, 8.182582, 9.298755], [3.542313, 6.136891, 11.022828], [3.542965, 8.182227, 11.499136], [5.311017, 7.157912, 13.319694], [7.259748, 2.766007, 23.472059], [7.668605, 1.113207, 22.999349], [7.668383, 1.112903, 21.260831], [8.894908, 2.294213, 20.020621], [7.668404, 1.112917, 18.778672], [7.669104, 1.111882, 17.040949], [7.259292, 2.763029, 16.567247], [5.215934, 4.890937, 23.472826], [5.624285, 3.238482, 22.999284], [5.623917, 3.238022, 21.2608], [6.850592, 4.418234, 20.019174], [5.623831, 3.238255, 18.776554], [5.62392, 3.238511, 17.037603], [5.216754, 4.891245, 16.562377], [4.398102, 2.058409, 23.472954], [4.806977, 0.406272, 22.99962], [4.80746, 0.405569, 21.260874], [6.033431, 1.585813, 20.019319], [4.807915, 0.4062, 18.776681], [4.807674, 0.407101, 17.037945], [4.39594, 2.060141, 16.565777], [3.172063, 7.014993, 23.472491], [3.580813, 5.363077, 22.999048], [3.580908, 5.362892, 21.260533], [4.807949, 6.54235, 20.019262], [3.581633, 5.362369, 18.776418], [3.581324, 5.362927, 17.037797], [3.174765, 7.014862, 16.56622], [2.353881, 4.182988, 23.472347], [2.762969, 2.530827, 22.999461], [2.76315, 2.531525, 21.260978], [3.989483, 3.71117, 20.019517], [2.763143, 2.532378, 18.779047], [2.761688, 2.532814, 17.04188], [2.351545, 4.18412, 16.567866], [1.536449, 1.350737, 23.472134], [-3.368854, 8.904085, 22.99939], [-3.368544, 8.903884, 21.260855], [3.172493, 0.878827, 20.01964], [-3.368196, 8.904322, 18.77954], [-3.368094, 8.905875, 17.042684], [1.534969, 1.352856, 16.577046], [1.127408, 9.138862, 23.472825], [1.536574, 7.486931, 22.999524], [1.536767, 7.48563, 21.260558], [2.763156, 8.665777, 20.019251], [1.536759, 7.48549, 18.775598], [1.537224, 7.485594, 17.036757], [1.128748, 9.137929, 16.565075], [0.310061, 6.306982, 23.472735], [0.718661, 4.654823, 22.999152], [0.717905, 4.655733, 21.260521], [1.945268, 5.83453, 20.018317], [0.71722, 4.655343, 18.777567], [0.716409, 4.654451, 17.039655], [0.30871, 6.306271, 16.56348], [-0.508057, 3.47499, 23.472057], [-0.099109, 1.82294, 22.999825], [-0.098945, 1.822476, 21.26172], [1.127148, 3.003384, 20.020282], [-0.099392, 1.822449, 18.781803], [-0.099613, 1.822303, 17.045335], [-0.510406, 3.47202, 16.572725], [9.3043, 0.64161, 23.472001], [4.399235, 8.194352, 22.999617], [4.398743, 8.194166, 21.261078], [0.310047, 0.169904, 20.020776], [4.399296, 8.193647, 18.779313], [4.400665, 8.194307, 17.04196], [9.306389, 0.640325, 16.575942], [-1.733949, 8.431488, 23.472859], [-1.325181, 6.779187, 22.99922], [-1.325423, 6.77939, 21.26051], [-0.098448, 7.958567, 20.01861], [-1.325615, 6.77952, 18.775908], [-1.325812, 6.779799, 17.036924], [-1.734097, 8.434209, 16.566623], [-2.551557, 5.598926, 23.472669], [-2.143709, 3.946523, 22.999519], [-2.143906, 3.946795, 21.260976], [-0.917583, 5.127163, 20.019009], [-2.144718, 3.946356, 18.777939], [-2.145, 3.945247, 17.03996], [-2.55182, 5.598011, 16.56447], [6.034422, 7.723205, 23.472018], [6.442734, 6.070784, 22.999293], [6.443168, 6.070701, 21.26069], [-2.960158, 7.251373, 20.019037], [6.443272, 6.070005, 18.776705], [6.443459, 6.071183, 17.038276], [6.037001, 7.725485, 16.571315]]}}, "run_times": ["r²SCAN+rVV10 relaxation of a free sheet in VASP, on 9×9 k-points (6 atoms): 599 s on 16 vCPUs (AMD EPYC).", "r²SCAN and HSE06 bands of a free sheet in VASP, on 18×18 k-points, 2 runs (6 to 7 atoms): 476 to 616 s each on 16 vCPUs (AMD EPYC, Intel Xeon).", "r²SCAN bands of a free sheet with spin–orbit coupling in VASP, on 36×36 k-points, 2 runs (6 to 7 atoms): 454 to 925 s each on 16 vCPUs (AMD EPYC).", "r²SCAN+rVV10 relaxation of a free sheet in VASP, on 11×11 k-points (7 atoms): 219 s on 16 vCPUs (AMD EPYC).", "r²SCAN+rVV10 search for the stack's spacing in VASP, on 2×2 k-points (145 atoms): 1,666 s on 60 vCPUs (AMD EPYC).", "r²SCAN+rVV10 relaxation of the stack in VASP, on 2×2 k-points, 2 runs (145 atoms): 1,978 to 3,208 s each on 60 vCPUs (AMD EPYC).", "r²SCAN+rVV10 energy and dipole of the stack in VASP, on 2×2 k-points (145 atoms): 1,678 s on 60 vCPUs (AMD EPYC).", "r²SCAN+rVV10 energy and dipole of the stack's lower sheet in VASP, on 2×2 k-points (54 atoms): 482 s on 60 vCPUs (Intel Xeon).", "r²SCAN+rVV10 energy and dipole of the stack's upper sheet in VASP, on 2×2 k-points (91 atoms): 723 s on 60 vCPUs (AMD EPYC)."]}